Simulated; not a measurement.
{"formula": "Ba2MoF8", "space_group": "C2/m", "property": "magnetic ordering temperature, exchange couplings and magnons", "method": {"name": "r²SCAN+U (U = 2.7 eV on Mo) fit to collinear orders' energies, with a classical Monte Carlo", "program": "The DFT code and UppASD 6.0.2", "known_error": "On oxides and fluorides with a U it was mostly too low, and came within a quarter of the measured ordering temperature for 7 of 9 in our first test but only 1 of 11 in a second, where it gave 0.1 to 2 times the measured one, and it was far too high for a ferromagnetic iodide."}, "notes": ["These values belong to the calculated collinear order, which may well not be the real one, and another order would have others.", "The couplings are from the energies of collinear orders, with the relaxed crystal held. 10 runs were made, in cells of up to 22 atoms. The k-meshes have 30 to 36 points.", "The model leaves out anisotropy, which can hold a collinear order against a small gain.", "The Curie–Weiss temperature is much rougher than an ordering temperature, and can have the wrong sign where couplings compete.", "A coupling's neighbours are the number of such pairs that an atom of its first site has, on average.", "With the same couplings, quantum spins S would have mean-field and Curie–Weiss temperatures (S + 1)/S times as large as these classical ones.", "With a U the couplings and magnons may still be too strong. Classical spins order too low, which can hide that in the temperature.", "The remaining notes are on the crystal's structure and ground state.", "The gap in r²SCAN+U may be too narrow, but a U on Mo or W can also open a gap in a crystal that is really a metal.", "r²SCAN+U can choose the wrong magnetic order, or give one to a crystal that really has none."], "caution": "Some of these results are doubtful; see the notes after them.", "structure": {"cell": {"a": 10.755, "b": 7.99, "c": 4.962, "beta": 109.28}, "sites": [["Ba", "4i", 0.3367, 0, 0.6404], ["Mo", "2a", 0, 0, 0], ["F", "4i", 0.1107, 0, 0.7652], ["F", "4i", 0.4107, 0, 0.1924], ["F", "8j", 0.1224, 0.168, 0.2492]], "relaxed_in": "r²SCAN+U (U = 2.7 eV on Mo)", "starting_structure": "a calculated one from the Alexandria database"}, "values": {"curie_temperature_K": null, "mean_field_temperature_K": null, "curie_weiss_temperature_K": -0.67, "model_keeps_the_order": false, "magnon_bandwidth_meV": null, "mean_spins_with_what_they_induce_μB": {"Mo": 2.0}, "chief_couplings": [{"pair": "Mo–Mo", "distance_Å": 4.96, "neighbours": 2, "J_meV": -0.09}, {"pair": "Mo–Mo", "distance_Å": 6.7, "neighbours": 4, "J_meV": 0.0}, {"pair": "Mo–Mo", "distance_Å": 7.2, "neighbours": 4, "J_meV": 0.0}, {"pair": "Mo–Mo", "distance_Å": 7.99, "neighbours": 2, "J_meV": 0.0}, {"pair": "Mo–Mo", "distance_Å": 9.4, "neighbours": 4, "J_meV": 0.0}]}, "ground_state": {"method": "r²SCAN+U", "program": "dft", "energy_above_hull_meV_per_atom": 34, "magnetic_order": "ferromagnetic", "kind_of_order_is_decided_in_this_method": false}, "notes_on_the_results": {"notes": ["They are fitted to E = −Σ J e·e over pairs of unit vectors, so a positive J favours parallel spins. There are 5 couplings, out to 9.4 Å, which take in those of longer bonds. The fit has no separate term for one bond within that reach. They have as many terms as there are energies, so nothing tests the fit. One of the orders lies 0.19 meV per spin below the calculated order.", "All of one atom's couplings add up to: Mo −0.18 meV.", "Cooled in UppASD, the model ends in another collinear order, 0.19 meV per spin below this order. In that state the Mo–Mo pairs at 4.96 Å that are parallel in this order have a mean cosine of −1.00, and the Mo–Mo pairs at 6.70 Å that are parallel in this order have a mean cosine of −1.00.", "In a classical Monte Carlo (UppASD) the cooled state orders at 0.36 K, against 0.82 K in mean field. Since that state isn't the collinear order that was calculated, neither of its temperatures is given as a value.", "The remaining notes are on the crystal's structure and ground state.", "The magnetic order is undecided, since the lowest states are too close to rank with confidence.", "The gap depends on the order: in r²SCAN+U and on the same k-points, another state, with opposed spins and no net moment, has a gap that is 0.09 eV wider."]}, "run_times": {"this_property": ["r²SCAN+U single point, 10 runs (22 atoms, spin-polarised): from 5 s to 13 s (both of those: 30 k-points) on 16 vCPUs (AMD EPYC), summing to 1.7 min.", "UppASD, classical Heisenberg Monte Carlo temperature scan with the model's ground state (1 spin and 8 couplings per cell, supercells of some thousands of spins): 41 s on 16 vCPUs (AMD EPYC).", "Together these used 38 vCPU-minutes."]}}